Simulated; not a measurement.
{"formula": "SrCu2Sn2", "space_group": "C2/m", "property": "optical response and colour of a metal", "method": {"name": "r²SCAN", "program": "dft", "known_error": "In our tests on 21 metals, its reflectance near 633 nm missed the measured one by 4 percentage points in the median, but by 19 to 28 in copper, TiN and AuAl₂, and in an earlier test by 38 in VN."}, "notes": ["The spectrum is that of independent particles, without local fields or spin–orbit coupling. The free electrons' damping isn't calculated, but taken as 0.1 eV. The transitions between bands are smeared by 0.1 eV, and their lifetimes, which would smooth peaks and dips, are left out.", "A reflectance is a flat surface's at normal incidence, and the colour is that of its mirror reflection in daylight. They and ε are means over polarisations. The film is free-standing and has that mean ε, and the sunlight is AM1.5G. The sphere is far smaller than the wavelength, and a value for a range is a mean over photon energy. The dip is the lowest clear local minimum from 390 to 750 nm, and its place is only rough.", "r²SCAN puts the filled d bands of Cu too high, so any transitions from them begin too low, in a true metal by some tenths of an eV.", "The lowest plasmon is taken as the first energy at which ε₁ rises through zero with an ε₂ under 2, or under 5 if that zero is sharp. The strongest peak of energy loss can lie far higher. Over 8 eV ε₁ often grazes zero, so the plasmon can be many eV wide, and another zero could have counted. Its energy hasn't been tested against measurement."], "caution": "The crystal's structure or ground state is in some doubt; see the notes after the results.", "values": {"unscreened_plasma_energy_of_free_electrons_eV": 4.94, "least_unscreened_plasma_energy_over_polarisations_eV": 4.15, "polarisation_of_plasmon_and_onset": "in the direction in which the crystal conducts best", "lowest_plasmon_eV": 12.57, "interband_onset_eV": null, "reflectance_percent": {"450 nm": 48, "550 nm": 49, "633 nm": 48, "650 nm": 47}, "permittivity_at_633_nm": {"ε1": 4.3, "ε2": 16}, "dip_in_reflectance": {"wavelength_nm": 700, "reflectance_percent": 45}, "interband_ε2": {"0.5 eV": 25, "0.75 eV": 20, "1 eV": 14, "1.25 eV": 12, "1.5 eV": 14, "2 eV": 16, "3 eV": 15, "5 eV": 6.4}, "colour_CIELAB": {"L*": 75, "a*": 0, "b*": 1, "C*": 1}, "sunlight_absorbed_by_an_opaque_piece_percent": 46, "daylight_through_a_10_nm_film_percent": 28, "width_of_hyperbolic_range_eV": 0.0, "absorption_of_a_small_sphere_in_water_um2_per_um3": {"400 to 700 nm": 16, "700 to 1350 nm": 8.2}, "mean_interband_ε2_from_800_to_2500_nm": 16}, "structure": {"cell": {"a": 11.279, "b": 4.296, "c": 4.848, "beta": 108.04}, "sites": [["Sr", "2a", 0, 0, 0], ["Cu", "4i", 0.2595, 0, 0.862], ["Sn", "4i", 0.3539, 0, 0.4267]], "relaxed_in": "r²SCAN", "starting_structure": "a calculated one from the Materials Project"}, "ground_state": {"method": "r²SCAN", "program": "dft", "energy_above_hull_meV_per_atom": 0, "magnetic_order": "none"}, "notes_on_the_results": {"notes": ["The free electrons' plasma energy is 4.94 eV (5.5 at 6° from a, 5.1 along b and 4.2 nearly perpendicular to the ab plane). The plasmon is given for light polarised in the direction in which the crystal conducts best. With the transitions between bands, the lowest plasmon lies at 12.57 eV, where that polarisation's ε₁ rises through zero and ε₂, with the free electrons' part, is 0.52.", "Up to 8 eV, the mean ε₂ of the transitions between bands has a local peak of 16 at 2.2 eV. For light polarised in the direction in which the crystal conducts best, the ε₂ of the transitions between bands is already over 1 at 0.3 eV, the lowest energy that is looked at, so no onset is given. A clear window, in which it stays under 1 just above the plasmon, is looked for only where the plasmon lies under 5 eV.", "At 633 nm, by axis, ε is −3.5 + 15i along a, 4.8 + 17i along b and 12 + 14i perpendicular to the ab plane. Depending on the polarisation, the reflectance runs from 43 to 54%, a contrast of 11 points.", "The absorption of a small sphere of it in water has no strong, clear peak between 0.5 and 5 eV, but rises to 84 μm² per μm³ by 5 eV. The sphere's plasmon needs ε₁ near −3.5 and a small ε₂.", "From 1.21 eV to 3.10 eV, ε₁ is negative for one polarisation and positive for another. But to count as hyperbolic it has to be larger in size than ε₂ in both, and no such range is 0.05 eV wide. Within that stretch it comes nearest at 1.31 eV, where ε is −10 + 16i at 7° from a and 5.2 + 8.3i along b.", "The remaining notes are on the crystal's structure and ground state.", "Learned potentials relaxed some other structures of this formula and put them higher, and DFT didn't calculate them, so one may still be lower."]}, "run_times": {"this_property": ["r²SCAN single point with independent-particle optics (5 atoms, 540 k-points, 38 empty bands): 24 min on 4 vCPUs (AMD EPYC)."]}}